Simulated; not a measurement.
{"formula": "Bi3S4", "space_group": "C2/m", "property": "surface energy and work function", "of": {"face": "(0 0 1)", "terminations": ["Bi, with S at 1.09 Å beneath it as cut", "S, with Bi at 0.08 Å beneath it as cut"]}, "method": {"name": "r²SCAN+rVV10 on a slab", "program": "dft", "known_error": "In our r²SCAN tests, work functions were 0.2 eV too low on average and up to 0.7 (37 faces of 16 crystals), and five elements' mean surface energies within 21% of measurement; compounds' are untested."}, "notes": ["The surface stress is rough: in our test on one face of a metal, it went from 0.8 to 1.9 N/m with the mesh and the thickness.", "The cut breaks 13.6 Bi–S (2.83 to 3.07 Å) bonds per nm², for the two new faces together.", "The slab's two sides differ, so its energy and stress are their means, and any pair of numbers is in the order of the terminations.", "The slab is bare and stoichiometric. A learned potential (PET-OMat) chose its cut and starting positions, from which r²SCAN+rVV10 relaxed it, with its middle held. A reconstruction may have been missed, and no other thickness was tried.", "The values leave out spin–orbit coupling."], "caution": "Some of these results are doubtful; see the notes after them.", "values": {"mean_surface_energy_J_per_m2": 0.32, "work_function_eV": null, "mean_tensile_surface_stress_averaged_over_directions_N_per_m": 0.1, "outer_atoms_move_out_from_slab_middle_A": [{"Bi": 0.17}, {"S": -0.23}]}, "structure": {"cell": {"a": 14.834, "b": 3.961, "c": 7.173, "beta": 113.12}, "sites": [["Bi", "2a", 0, 0, 0], ["Bi", "4i", 0.2736, 0, 0.2846], ["S", "4i", 0.1274, 0, 0.4507], ["S", "4i", 0.3691, 0, 0.0125]], "relaxed_in": "r²SCAN+rVV10", "starting_structure": "a calculated one from the Alexandria database", "slab": {"atoms": 28, "thickness_A": 13.2, "surface_cell": {"a": 7.68, "b": 7.92, "gamma": 104.9}}}, "ground_state": {"method": "r²SCAN+rVV10", "program": "dft", "energy_above_hull_meV_per_atom": 141, "magnetic_order": "none"}, "notes_on_the_results": {"notes": ["The crystal has next to no gap, but the slab has one of 0.48 eV, and its Fermi level is taken at the middle of that. So its levels are unreliable, and aren't given as values.", "Relaxing forms new Bi–Bi bonds of 3.05 Å, and doubles the face's cell.", "It moves S atoms by up to 1.6 Å, so the values are of a face that has rearranged, and may no longer end as it was cut.", "The atoms of so soft a crystal can stay where the learned potential left them, with forces under the limit, so the outer atoms' moves are unsure.", "Another cut of this face gives 0.32 J/m², as the mean of its two sides.", "Another cut of this face gives 0.42 J/m².", "The remaining notes are on the crystal's structure and ground state.", "Another structure of this formula, one built by analogy with a form of Bi₃Se₄, in space group R-3m, lies 28 meV per atom below the crystal.", "Spin–orbit coupling takes the ground state's density of states at the Fermi level from 0.29 to 0.42 per eV per atom."]}, "run_times": {"this_property": ["The learned potential PET-OMat, first guess at the structure, which DFT may not use (7 atoms): 10 s on 4 vCPUs (Intel Xeon).", "The learned potential PET-OMat, screening and relaxations of candidate slabs, 3 runs (at most 112 atoms): from 33 s (1 face) to 2.9 min (15 faces) on 16 vCPUs, summing to 4.7 min.", "r²SCAN+rVV10 relaxation in a fixed cell, 6 runs (cell with vacuum): from 25 s (21 atoms, 50 k-points, 7 steps) to 4.2 min (56 atoms, 20 k-points, 8 steps) on 16 vCPUs, summing to 8.6 min.", "r²SCAN+rVV10 single point, 11 runs: from 15 s (7 atoms, 1,078 k-points) to 2.9 min (56 atoms, 42 k-points, cell with vacuum) on 16 vCPUs, summing to 11 min.", "r²SCAN+rVV10 single point with band energies (28 atoms, 56 k-points, bands at 20 k-points, cell with vacuum): 2.1 min on 16 vCPUs (Intel Xeon).", "Together these used 7.0 vCPU-hours.", "These runs were for 6 cuts of its faces together."]}}